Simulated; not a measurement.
{"material": "amorphous Sc₀.₆B₀.₄O₁.₅ on 4H-SiC", "family": "amorphous insulators on GaN and silicon carbide", "design": {"channel": "4H-SiC", "host": "Sc", "guest": "B", "share": 0.4, "nitrogen": 0}, "what": "one periodic stack of amorphous Sc₀.₆B₀.₄O₁.₅ and 4H-SiC(0001), with two interfaces", "formula": "Sc25B17C120H24O75Si120", "method": "Quenched from the melt with the learned potential PET-MAD, and partly relaxed in r²SCAN with the channel's inner planes held. The barriers use this stack's line-up, HSE06 edges for the channel, and dielectric-dependent PBE0 edges for the vibrating glass. The channel is two mirrored halves, whose backs are capped with hydrogen and face each other across a gap.", "check_against_measurements": {"summary": "Barriers for holes were compared with 18 photoemission values from three groups, mostly of simple oxides on GaN. A change of insulator within one group's values was 0.63 eV off, against 1.03 eV for predicting no change, but among the metal oxides alone it was hardly better than predicting no change. Barriers for electrons failed the same check (1.6 eV off, no better than no change), and oxynitrides, the interface's own dipole and the other properties are unchecked.", "properties": {"barrier for holes": {"bar": "missed, with an error in a change of 0.63 eV, where 0.5 was allowed and predicting no change gives 1.03", "least_change_taken_as_resolved": "0.65 eV"}}, "failed": {"barrier for electrons": "an error in a change of 1.63 eV, against a bar of 0.50 and 1.60 for predicting no change"}}, "known_limit": "Against 12 measured cases on GaN and SiC, ten of this method's conduction edges were within about 0.8 eV, as often high as low. MgO's was about 3 eV too low, and that of an oxide of Al and Ti 1.5 eV too high. So a change in the barrier for electrons between insulators was no better than predicting none.", "caveats": ["By our own rule, a cell is partly crystallised if its cations' strongest Bragg peak is over half a perfect crystal's. Glassy ones have 0.15 to 0.4 of it, and some lie between.", "The hybrid's gaps of these glasses can miss those of real films by about 2 eV either way. Silica's is 9.9 eV against a measured 8.9 (Afanas'ev and Stesmans, 2000), and MgO's barriers on GaN are 2.3 eV for holes and 0.1 for electrons, against a measured 1.2 and 2.8 (Supardan and colleagues, 2019)."], "quench_ps": 13.8, "partly_crystallised": false, "strongest_bragg_peak_of_the_cations": 0.188, "barriers_ev": {"electrons": 0.951, "holes": 2.91}, "r2scan_gap_at_one_k_point_ev": 2.977, "largest_force_left_ev_angstrom": 0.078, "structure_from_learned_potential": {"lattice_angstrom": [[9.228, 5.328, 0.0], [-9.228, 5.328, 0.0], [0.0, 0.0, 43.819]], "sites_fractional": [["Si", 0.0007, 0.5029, 0.6268], ["Si", 0.1637, 0.8336, 0.6263], ["Si", 0.9999, 0.0013, 0.6261], ["Si", 0.1639, 0.335, 0.6263], ["Si", 0.3341, 0.6682, 0.6263], ["Si", 0.3314, 0.1676, 0.6244], ["Si", 0.5003, 0.5027, 0.6257], ["Si", 0.6663, 0.837, 0.6234], ["Si", 0.4979, 0.9984, 0.6254], ["Si", 0.664, 0.3304, 0.6245], ["Si", 0.8321, 0.67, 0.6258], ["Si", 0.83, 0.1737, 0.6254], ["C", 0.1661, 0.6682, 0.612], ["C", 0.3309, 0.9994, 0.6115], ["C", 0.165, 0.1682, 0.6114], ["C", 0.3323, 0.5006, 0.6117], ["C", 0.4986, 0.8337, 0.6102], ["C", 0.4998, 0.3345, 0.6111], ["C", 0.6668, 0.669, 0.6109], ["C", 0.8349, 0.0065, 0.6118], ["C", 0.6631, 0.1659, 0.6102], ["C", 0.8319, 0.501, 0.6125], ["C", 0.9989, 0.8344, 0.611], ["C", 0.9983, 0.3366, 0.6113], ["Si", 0.1665, 0.6668, 0.5685], ["Si", 0.3326, 0.9994, 0.5682], ["Si", 0.1661, 0.1669, 0.5682], ["Si", 0.3331, 0.5002, 0.5685], ["Si", 0.4994, 0.8332, 0.5677], ["Si", 0.5, 0.3335, 0.5679], ["Si", 0.6666, 0.6669, 0.5679], ["Si", 0.834, 0.0017, 0.5682], ["Si", 0.666, 0.1662, 0.5676], ["Si", 0.8333, 0.5003, 0.5685], ["Si", 0.9999, 0.8335, 0.5681], ["Si", 0.9997, 0.3341, 0.5682], ["C", 0.1667, 0.5, 0.5537], ["C", 0.3333, 0.8333, 0.5537], ["C", 0.1667, 1.0, 0.5537], ["C", 0.3333, 0.3333, 0.5537], ["C", 0.5, 0.6667, 0.5537], ["C", 0.5, 0.1667, 0.5537], ["C", 0.6667, 0.5, 0.5537], ["C", 0.8333, 0.8333, 0.5537], ["C", 0.6667, 1.0, 0.5537], ["C", 0.8333, 0.3333, 0.5537], ["C", 0.0, 0.6667, 0.5537], ["C", 0.0, 0.1667, 0.5537], ["Si", 0.1667, 0.5, 0.5105], ["Si", 0.3333, 0.8333, 0.5105], ["Si", 0.1667, 1.0, 0.5105], ["Si", 0.3333, 0.3333, 0.5105], ["Si", 0.5, 0.6667, 0.5105], ["Si", 0.5, 0.1667, 0.5105], ["Si", 0.6667, 0.5, 0.5105], ["Si", 0.8333, 0.8333, 0.5105], ["Si", 0.6667, 1.0, 0.5105], ["Si", 0.8333, 0.3333, 0.5105], ["Si", 0.0, 0.6667, 0.5105], ["Si", 0.0, 0.1667, 0.5105], ["C", 0.1667, 0.6667, 0.4961], ["C", 0.3333, 0.0, 0.4961], ["C", 0.1667, 0.1667, 0.4961], ["C", 0.3333, 0.5, 0.4961], ["C", 0.5, 0.8333, 0.4961], ["C", 0.5, 0.3333, 0.4961], ["C", 0.6667, 0.6667, 0.4961], ["C", 0.8333, 0.0, 0.4961], ["C", 0.6667, 0.1667, 0.4961], ["C", 0.8333, 0.5, 0.4961], ["C", 0.0, 0.8333, 0.4961], ["C", 0.0, 0.3333, 0.4961], ["Si", 0.1667, 0.6667, 0.453], ["Si", 0.3333, 0.0, 0.453], ["Si", 0.1667, 0.1667, 0.453], ["Si", 0.3333, 0.5, 0.453], ["Si", 0.5, 0.8333, 0.453], ["Si", 0.5, 0.3333, 0.453], ["Si", 0.6667, 0.6667, 0.453], ["Si", 0.8333, 0.0, 0.453], ["Si", 0.6667, 0.1667, 0.453], ["Si", 0.8333, 0.5, 0.453], ["Si", 0.0, 0.8333, 0.453], ["Si", 0.0, 0.3333, 0.453], ["C", 1.0, 0.5, 0.4388], ["C", 0.1667, 0.8333, 0.4388], ["C", 0.0, 0.0, 0.4388], ["C", 0.1667, 0.3333, 0.4388], ["C", 0.3333, 0.6667, 0.4388], ["C", 0.3333, 0.1667, 0.4388], ["C", 0.5, 0.5, 0.4388], ["C", 0.6667, 0.8333, 0.4388], ["C", 0.5, 1.0, 0.4388], ["C", 0.6667, 0.3333, 0.4388], ["C", 0.8333, 0.6667, 0.4388], ["C", 0.8333, 0.1667, 0.4388], ["Si", 1.0, 0.5, 0.3956], ["Si", 0.1667, 0.8333, 0.3956], ["Si", 0.0, 0.0, 0.3956], ["Si", 0.1667, 0.3333, 0.3956], ["Si", 0.3333, 0.6667, 0.3956], ["Si", 0.3333, 0.1667, 0.3956], ["Si", 0.5, 0.5, 0.3956], ["Si", 0.6667, 0.8333, 0.3956], ["Si", 0.5, 1.0, 0.3956], ["Si", 0.6667, 0.3333, 0.3956], ["Si", 0.8333, 0.6667, 0.3956], ["Si", 0.8333, 0.1667, 0.3956], ["C", 0.1667, 0.6667, 0.3812], ["C", 0.3333, 0.0, 0.3812], ["C", 0.1667, 0.1667, 0.3812], ["C", 0.3333, 0.5, 0.3812], ["C", 0.5, 0.8333, 0.3812], ["C", 0.5, 0.3333, 0.3812], ["C", 0.6667, 0.6667, 0.3812], ["C", 0.8333, 0.0, 0.3812], ["C", 0.6667, 0.1667, 0.3812], ["C", 0.8333, 0.5, 0.3812], ["C", 0.0, 0.8333, 0.3812], ["C", 0.0, 0.3333, 0.3812], ["H", 0.1667, 0.6667, 0.3567], ["H", 0.3333, 0.0, 0.3567], ["H", 0.1667, 0.1667, 0.3567], ["H", 0.3333, 0.5, 0.3567], ["H", 0.5, 0.8333, 0.3567], ["H", 0.5, 0.3333, 0.3567], ["H", 0.6667, 0.6667, 0.3567], ["H", 0.8333, 0.0, 0.3567], ["H", 0.6667, 0.1667, 0.3567], ["H", 0.8333, 0.5, 0.3567], ["H", 0.0, 0.8333, 0.3567], ["H", 0.0, 0.3333, 0.3567], ["Si", 0.0016, 0.5053, 0.0015], ["Si", 0.1639, 0.8293, 0.0018], ["Si", 0.0023, 0.0011, 0.9994], ["Si", 0.1699, 0.3392, 0.9988], ["Si", 0.3354, 0.6698, 0.9973], ["Si", 0.3301, 0.1717, 0.0012], ["Si", 0.5085, 0.501, 0.9997], ["Si", 0.6651, 0.8327, 0.999], ["Si", 0.4978, 0.0079, 0.9995], ["Si", 0.6666, 0.3317, 0.0007], ["Si", 0.8284, 0.6645, 0.0009], ["Si", 0.8326, 0.1679, 0.9995], ["C", 0.1699, 0.6668, 0.0151], ["C", 0.328, 0.0007, 0.0145], ["C", 0.1641, 0.171, 0.0148], ["C", 0.3395, 0.504, 0.0123], ["C", 0.4992, 0.8375, 0.0125], ["C", 0.5011, 0.3341, 0.0154], ["C", 0.6664, 0.6685, 0.0152], ["C", 0.833, 0.9997, 0.0131], ["C", 0.6667, 0.1666, 0.0149], ["C", 0.8335, 0.5005, 0.0148], ["C", 0.9975, 0.8309, 0.0141], ["C", 0.0017, 0.3371, 0.0136], ["Si", 0.1678, 0.6665, 0.0578], ["Si", 0.3324, 0.0001, 0.0575], ["Si", 0.166, 0.1678, 0.0574], ["Si", 0.3347, 0.5008, 0.0565], ["Si", 0.4998, 0.834, 0.0565], ["Si", 0.5001, 0.3337, 0.0578], ["Si", 0.6664, 0.667, 0.0577], ["Si", 0.833, 0.9998, 0.0567], ["Si", 0.6666, 0.1663, 0.0575], ["Si", 0.8333, 0.4999, 0.0577], ["Si", 0.9994, 0.8329, 0.0574], ["Si", 0.0005, 0.3338, 0.0571], ["C", 0.1667, 0.5, 0.0717], ["C", 0.3333, 0.8333, 0.0717], ["C", 0.1667, 1.0, 0.0717], ["C", 0.3333, 0.3333, 0.0717], ["C", 0.5, 0.6667, 0.0717], ["C", 0.5, 0.1667, 0.0717], ["C", 0.6667, 0.5, 0.0717], ["C", 0.8333, 0.8333, 0.0717], ["C", 0.6667, 1.0, 0.0717], ["C", 0.8333, 0.3333, 0.0717], ["C", 0.0, 0.6667, 0.0717], ["C", 0.0, 0.1667, 0.0717], ["Si", 0.1667, 0.5, 0.1149], ["Si", 0.3333, 0.8333, 0.1149], ["Si", 0.1667, 1.0, 0.1149], ["Si", 0.3333, 0.3333, 0.1149], ["Si", 0.5, 0.6667, 0.1149], ["Si", 0.5, 0.1667, 0.1149], ["Si", 0.6667, 0.5, 0.1149], ["Si", 0.8333, 0.8333, 0.1149], ["Si", 0.6667, 1.0, 0.1149], ["Si", 0.8333, 0.3333, 0.1149], ["Si", 0.0, 0.6667, 0.1149], ["Si", 0.0, 0.1667, 0.1149], ["C", 0.1667, 0.6667, 0.1293], ["C", 0.3333, 0.0, 0.1293], ["C", 0.1667, 0.1667, 0.1293], ["C", 0.3333, 0.5, 0.1293], ["C", 0.5, 0.8333, 0.1293], ["C", 0.5, 0.3333, 0.1293], ["C", 0.6667, 0.6667, 0.1293], ["C", 0.8333, 0.0, 0.1293], ["C", 0.6667, 0.1667, 0.1293], ["C", 0.8333, 0.5, 0.1293], ["C", 0.0, 0.8333, 0.1293], ["C", 0.0, 0.3333, 0.1293], ["Si", 0.1667, 0.6667, 0.1724], ["Si", 0.3333, 0.0, 0.1724], ["Si", 0.1667, 0.1667, 0.1724], ["Si", 0.3333, 0.5, 0.1724], ["Si", 0.5, 0.8333, 0.1724], ["Si", 0.5, 0.3333, 0.1724], ["Si", 0.6667, 0.6667, 0.1724], ["Si", 0.8333, 0.0, 0.1724], ["Si", 0.6667, 0.1667, 0.1724], ["Si", 0.8333, 0.5, 0.1724], ["Si", 0.0, 0.8333, 0.1724], ["Si", 0.0, 0.3333, 0.1724], ["C", 1.0, 0.5, 0.1866], ["C", 0.1667, 0.8333, 0.1866], ["C", 0.0, 0.0, 0.1866], ["C", 0.1667, 0.3333, 0.1866], ["C", 0.3333, 0.6667, 0.1866], ["C", 0.3333, 0.1667, 0.1866], ["C", 0.5, 0.5, 0.1866], ["C", 0.6667, 0.8333, 0.1866], ["C", 0.5, 1.0, 0.1866], ["C", 0.6667, 0.3333, 0.1866], ["C", 0.8333, 0.6667, 0.1866], ["C", 0.8333, 0.1667, 0.1866], ["Si", 1.0, 0.5, 0.2298], ["Si", 0.1667, 0.8333, 0.2298], ["Si", 0.0, 0.0, 0.2298], ["Si", 0.1667, 0.3333, 0.2298], ["Si", 0.3333, 0.6667, 0.2298], ["Si", 0.3333, 0.1667, 0.2298], ["Si", 0.5, 0.5, 0.2298], ["Si", 0.6667, 0.8333, 0.2298], ["Si", 0.5, 1.0, 0.2298], ["Si", 0.6667, 0.3333, 0.2298], ["Si", 0.8333, 0.6667, 0.2298], ["Si", 0.8333, 0.1667, 0.2298], ["C", 0.1667, 0.6667, 0.2442], ["C", 0.3333, 0.0, 0.2442], ["C", 0.1667, 0.1667, 0.2442], ["C", 0.3333, 0.5, 0.2442], ["C", 0.5, 0.8333, 0.2442], ["C", 0.5, 0.3333, 0.2442], ["C", 0.6667, 0.6667, 0.2442], ["C", 0.8333, 0.0, 0.2442], ["C", 0.6667, 0.1667, 0.2442], ["C", 0.8333, 0.5, 0.2442], ["C", 0.0, 0.8333, 0.2442], ["C", 0.0, 0.3333, 0.2442], ["H", 0.1667, 0.6667, 0.2687], ["H", 0.3333, 0.0, 0.2687], ["H", 0.1667, 0.1667, 0.2687], ["H", 0.3333, 0.5, 0.2687], ["H", 0.5, 0.8333, 0.2687], ["H", 0.5, 0.3333, 0.2687], ["H", 0.6667, 0.6667, 0.2687], ["H", 0.8333, 0.0, 0.2687], ["H", 0.6667, 0.1667, 0.2687], ["H", 0.8333, 0.5, 0.2687], ["H", 0.0, 0.8333, 0.2687], ["H", 0.0, 0.3333, 0.2687], ["O", 0.0215, 0.9988, 0.9633], ["Sc", 0.986, 0.3195, 0.9362], ["Sc", 0.839, 0.8476, 0.8638], ["O", 0.5506, 0.6039, 0.8277], ["Sc", 0.2368, 0.6771, 0.8706], ["O", 0.383, 0.8584, 0.886], ["O", 0.5379, 0.5031, 0.9615], ["B", 0.0235, 0.9174, 0.8088], ["O", 0.6702, 0.8424, 0.6608], ["O", 0.0337, 0.6002, 0.7754], ["O", 0.9962, 0.5281, 0.7243], ["O", 0.8574, 0.3551, 0.7635], ["B", 0.0275, 0.4215, 0.8781], ["O", 0.5781, 0.9147, 0.9255], ["Sc", 0.6068, 0.9801, 0.8834], ["O", 0.5906, 0.4323, 0.7268], ["O", 0.7673, 0.4018, 0.8273], ["B", 0.941, 0.0611, 0.8989], ["Sc", 0.5411, 0.1054, 0.7406], ["O", 0.0022, 0.5098, 0.6648], ["O", 0.0358, 0.3272, 0.8553], ["O", 0.3045, 0.029, 0.9194], ["Sc", 0.4105, 0.3013, 0.753], ["Sc", 0.3407, 0.4975, 0.9282], ["O", 0.9074, 0.3691, 0.8989], ["O", 0.8194, 0.0325, 0.883], ["Sc", 0.8625, 0.1764, 0.7708], ["B", 0.9741, 0.2728, 0.8284], ["O", 0.6572, 0.3069, 0.6631], ["O", 0.24, 0.5413, 0.7224], ["O", 0.4256, 0.8692, 0.728], ["B", 0.5821, 0.795, 0.9354], ["O", 0.3452, 0.6788, 0.6632], ["O", 0.9766, 0.9521, 0.8986], ["O", 0.3503, 0.7546, 0.7833], ["O", 0.6084, 0.1636, 0.8448], ["Sc", 0.8215, 0.8453, 0.6886], ["O", 0.1769, 0.4915, 0.8969], ["O", 0.9458, 0.7781, 0.7983], ["O", 0.6545, 0.035, 0.7666], ["O", 0.8381, 0.6813, 0.6637], ["B", 0.9537, 0.489, 0.755], ["O", 0.656, 0.8079, 0.9622], ["O", 0.313, 0.3625, 0.7187], ["O", 0.6497, 0.8024, 0.7188], ["O", 0.8258, 0.2119, 0.8221], ["O", 0.6828, 0.1914, 0.7074], ["B", 0.5203, 0.707, 0.8391], ["B", 0.363, 0.2779, 0.8788], ["O", 0.1961, 0.7359, 0.8259], ["B", 0.7399, 0.2659, 0.8315], ["O", 0.3716, 0.317, 0.9088], ["O", 0.8684, 0.6755, 0.8596], ["B", 0.9974, 0.0997, 0.7345], ["Sc", 0.6618, 0.627, 0.7427], ["Sc", 0.3522, 0.8806, 0.9318], ["O", 0.5807, 0.1665, 0.8973], ["O", 0.1422, 0.8298, 0.725], ["Sc", 0.1594, 0.0874, 0.93], ["Sc", 0.2113, 0.0136, 0.693], ["O", 0.3275, 0.1912, 0.9646], ["B", 0.3071, 0.7292, 0.8125], ["B", 0.335, 0.4926, 0.7295], ["O", 0.5196, 0.6722, 0.9178], ["Sc", 0.2179, 0.7062, 0.744], ["O", 0.8637, 0.7324, 0.7231], ["B", 0.6234, 0.6333, 0.8002], ["B", 0.0741, 0.6647, 0.948], ["O", 0.8386, 0.1824, 0.9628], ["Sc", 0.9875, 0.6665, 0.6921], ["Sc", 0.065, 0.389, 0.6959], ["O", 0.1482, 0.3358, 0.6629], ["O", 0.5047, 0.9943, 0.6624], ["Sc", 0.5475, 0.3389, 0.8117], ["O", 0.0707, 0.0415, 0.7198], ["O", 0.8153, 0.1989, 0.663], ["O", 0.6941, 0.5087, 0.919], ["O", 0.9973, 0.9892, 0.6635], ["O", 0.072, 0.6774, 0.9175], ["O", 0.0119, 0.5288, 0.9626], ["Sc", 0.9621, 0.6166, 0.822], ["O", 0.3576, 0.3149, 0.7975], ["O", 0.9863, 0.9748, 0.8326], ["Sc", 0.5519, 0.8258, 0.758], ["O", 0.4799, 0.0297, 0.9632], ["O", 0.9872, 0.2191, 0.7279], ["O", 0.6498, 0.5309, 0.7879], ["O", 0.8046, 0.6419, 0.9637], ["O", 0.0339, 0.1838, 0.9139], ["O", 0.9222, 0.0182, 0.7595], ["Sc", 0.4828, 0.3401, 0.6888], ["Sc", 0.492, 0.218, 0.9361], ["O", 0.5255, 0.2203, 0.7763], ["O", 0.4905, 0.2857, 0.8633], ["O", 0.5103, 0.498, 0.6625], ["O", 0.1523, 0.8325, 0.6642], ["O", 0.6587, 0.3291, 0.9642], ["O", 0.4456, 0.5725, 0.7495], ["O", 0.3319, 0.6728, 0.9596], ["O", 0.2477, 0.2276, 0.8612], ["O", 0.3802, 0.6862, 0.8345], ["O", 0.1769, 0.3603, 0.961], ["B", 0.5572, 0.2071, 0.8703], ["O", 0.0215, 0.5415, 0.8616], ["Sc", 0.1777, 0.188, 0.8189], ["Sc", 0.0168, 0.8761, 0.7533], ["Sc", 0.8773, 0.5568, 0.895], ["O", 0.1537, 0.7963, 0.9638], ["O", 0.382, 0.1444, 0.7209], ["O", 0.0439, 0.2583, 0.8039], ["Sc", 0.5015, 0.833, 0.6868], ["B", 0.7111, 0.2223, 0.678], ["O", 0.6649, 0.7556, 0.784], ["B", 0.6793, 0.5466, 0.9476], ["O", 0.331, 0.1684, 0.6619], ["O", 0.62, 0.8185, 0.8552], ["O", 0.1427, 0.0108, 0.7916]]}, "structure_after_r2scan": {"lattice_angstrom": [[9.228, 5.328, 0.0], [-9.228, 5.328, 0.0], [0.0, 0.0, 43.819]], "sites_fractional": [["Si", 0.0011, 0.5001, 0.6263], ["Si", 0.1632, 0.8311, 0.6258], ["Si", 0.9975, 0.9981, 0.6264], ["Si", 0.1645, 0.3327, 0.626], ["Si", 0.3335, 0.6657, 0.6261], ["Si", 0.3309, 0.1648, 0.6247], ["Si", 0.5006, 0.5002, 0.6258], ["Si", 0.6657, 0.8343, 0.6231], ["Si", 0.4974, 0.9959, 0.6255], ["Si", 0.6646, 0.3279, 0.6244], ["Si", 0.8324, 0.6662, 0.6252], ["Si", 0.8304, 0.1708, 0.6248], ["C", 0.1661, 0.6662, 0.6118], ["C", 0.3309, 0.9976, 0.6116], ["C", 0.1644, 0.1654, 0.6118], ["C", 0.3328, 0.4987, 0.6117], ["C", 0.4982, 0.8316, 0.6102], ["C", 0.4996, 0.3319, 0.6113], ["C", 0.6669, 0.6665, 0.6108], ["C", 0.8338, 0.0039, 0.6115], ["C", 0.6628, 0.1633, 0.6101], ["C", 0.8321, 0.498, 0.6122], ["C", 0.9984, 0.8324, 0.611], ["C", 0.999, 0.3342, 0.6111], ["Si", 0.1665, 0.6665, 0.5684], ["Si", 0.3327, 0.9991, 0.5682], ["Si", 0.1659, 0.1662, 0.5683], ["Si", 0.3333, 0.4998, 0.5684], ["Si", 0.4993, 0.8329, 0.5677], ["Si", 0.4999, 0.333, 0.568], ["Si", 0.6666, 0.6664, 0.5679], ["Si", 0.8339, 0.0013, 0.5681], ["Si", 0.6657, 0.1656, 0.5676], ["Si", 0.8333, 0.4997, 0.5683], ["Si", 0.9998, 0.8333, 0.5681], ["Si", 0.9999, 0.3337, 0.5681], ["C", 0.1667, 0.5, 0.5537], ["C", 0.3333, 0.8333, 0.5537], ["C", 0.1667, 1.0, 0.5537], ["C", 0.3333, 0.3333, 0.5537], ["C", 0.5, 0.6667, 0.5537], ["C", 0.5, 0.1667, 0.5537], ["C", 0.6667, 0.5, 0.5537], ["C", 0.8333, 0.8333, 0.5537], ["C", 0.6667, 1.0, 0.5537], ["C", 0.8333, 0.3333, 0.5537], ["C", 0.0, 0.6667, 0.5537], ["C", 0.0, 0.1667, 0.5537], ["Si", 0.1667, 0.5, 0.5105], ["Si", 0.3333, 0.8333, 0.5105], ["Si", 0.1667, 1.0, 0.5105], ["Si", 0.3333, 0.3333, 0.5105], ["Si", 0.5, 0.6667, 0.5105], ["Si", 0.5, 0.1667, 0.5105], ["Si", 0.6667, 0.5, 0.5105], ["Si", 0.8333, 0.8333, 0.5105], ["Si", 0.6667, 1.0, 0.5105], ["Si", 0.8333, 0.3333, 0.5105], ["Si", 0.0, 0.6667, 0.5105], ["Si", 0.0, 0.1667, 0.5105], ["C", 0.1667, 0.6667, 0.4961], ["C", 0.3333, 0.0, 0.4961], ["C", 0.1667, 0.1667, 0.4961], ["C", 0.3333, 0.5, 0.4961], ["C", 0.5, 0.8333, 0.4961], ["C", 0.5, 0.3333, 0.4961], ["C", 0.6667, 0.6667, 0.4961], ["C", 0.8333, 0.0, 0.4961], ["C", 0.6667, 0.1667, 0.4961], ["C", 0.8333, 0.5, 0.4961], ["C", 0.0, 0.8333, 0.4961], ["C", 0.0, 0.3333, 0.4961], ["Si", 0.1667, 0.6667, 0.453], ["Si", 0.3333, 0.0, 0.453], ["Si", 0.1667, 0.1667, 0.453], ["Si", 0.3333, 0.5, 0.453], ["Si", 0.5, 0.8333, 0.453], ["Si", 0.5, 0.3333, 0.453], ["Si", 0.6667, 0.6667, 0.453], ["Si", 0.8333, 0.0, 0.453], ["Si", 0.6667, 0.1667, 0.453], ["Si", 0.8333, 0.5, 0.453], ["Si", 0.0, 0.8333, 0.453], ["Si", 0.0, 0.3333, 0.453], ["C", 1.0, 0.5, 0.4388], ["C", 0.1667, 0.8333, 0.4388], ["C", 0.0, 0.0, 0.4388], ["C", 0.1667, 0.3333, 0.4388], ["C", 0.3333, 0.6667, 0.4388], ["C", 0.3333, 0.1667, 0.4388], ["C", 0.5, 0.5, 0.4388], ["C", 0.6667, 0.8333, 0.4388], ["C", 0.5, 1.0, 0.4388], ["C", 0.6667, 0.3333, 0.4388], ["C", 0.8333, 0.6667, 0.4388], ["C", 0.8333, 0.1667, 0.4388], ["Si", 1.0, 0.5, 0.3956], ["Si", 0.1667, 0.8333, 0.3956], ["Si", 0.0, 0.0, 0.3956], ["Si", 0.1667, 0.3333, 0.3956], ["Si", 0.3333, 0.6667, 0.3956], ["Si", 0.3333, 0.1667, 0.3956], ["Si", 0.5, 0.5, 0.3956], ["Si", 0.6667, 0.8333, 0.3956], ["Si", 0.5, 1.0, 0.3956], ["Si", 0.6667, 0.3333, 0.3956], ["Si", 0.8333, 0.6667, 0.3956], ["Si", 0.8333, 0.1667, 0.3956], ["C", 0.1667, 0.6667, 0.3812], ["C", 0.3333, 0.0, 0.3812], ["C", 0.1667, 0.1667, 0.3812], ["C", 0.3333, 0.5, 0.3812], ["C", 0.5, 0.8333, 0.3812], ["C", 0.5, 0.3333, 0.3812], ["C", 0.6667, 0.6667, 0.3812], ["C", 0.8333, 0.0, 0.3812], ["C", 0.6667, 0.1667, 0.3812], ["C", 0.8333, 0.5, 0.3812], ["C", 0.0, 0.8333, 0.3812], ["C", 0.0, 0.3333, 0.3812], ["H", 0.1667, 0.6667, 0.3567], ["H", 0.3333, 0.0, 0.3567], ["H", 0.1667, 0.1667, 0.3567], ["H", 0.3333, 0.5, 0.3567], ["H", 0.5, 0.8333, 0.3567], ["H", 0.5, 0.3333, 0.3567], ["H", 0.6667, 0.6667, 0.3567], ["H", 0.8333, 0.0, 0.3567], ["H", 0.6667, 0.1667, 0.3567], ["H", 0.8333, 0.5, 0.3567], ["H", 0.0, 0.8333, 0.3567], ["H", 0.0, 0.3333, 0.3567], ["Si", 0.0019, 0.5038, 0.0017], ["Si", 0.1645, 0.8282, 0.002], ["Si", 0.0029, 0.9997, 0.9994], ["Si", 0.1713, 0.3381, 0.999], ["Si", 0.3361, 0.6693, 0.9976], ["Si", 0.331, 0.1701, 0.0011], ["Si", 0.5098, 0.5008, 0.9997], ["Si", 0.6661, 0.8319, 0.9992], ["Si", 0.4987, 0.0057, 0.9996], ["Si", 0.6675, 0.3313, 0.0006], ["Si", 0.8298, 0.6643, 0.0012], ["Si", 0.8341, 0.1674, 0.9992], ["C", 0.1703, 0.6658, 0.0152], ["C", 0.3293, 0.9998, 0.0143], ["C", 0.1653, 0.1698, 0.0145], ["C", 0.3403, 0.5035, 0.0122], ["C", 0.5004, 0.8366, 0.0127], ["C", 0.5016, 0.3334, 0.0151], ["C", 0.6673, 0.6682, 0.0152], ["C", 0.8339, 0.9992, 0.0129], ["C", 0.6678, 0.1661, 0.0145], ["C", 0.834, 0.4997, 0.0148], ["C", 0.9986, 0.8305, 0.0142], ["C", 0.0028, 0.3362, 0.0135], ["Si", 0.1678, 0.6663, 0.0578], ["Si", 0.3324, 0.9998, 0.0575], ["Si", 0.1661, 0.1675, 0.0574], ["Si", 0.3351, 0.5008, 0.0566], ["Si", 0.4999, 0.8339, 0.0566], ["Si", 0.5001, 0.3335, 0.0577], ["Si", 0.6665, 0.6668, 0.0577], ["Si", 0.8331, 0.9996, 0.0567], ["Si", 0.6667, 0.1661, 0.0573], ["Si", 0.8333, 0.4996, 0.0577], ["Si", 0.9994, 0.8327, 0.0575], ["Si", 0.0006, 0.3337, 0.0571], ["C", 0.1667, 0.5, 0.0717], ["C", 0.3333, 0.8333, 0.0717], ["C", 0.1667, 1.0, 0.0717], ["C", 0.3333, 0.3333, 0.0717], ["C", 0.5, 0.6667, 0.0717], ["C", 0.5, 0.1667, 0.0717], ["C", 0.6667, 0.5, 0.0717], ["C", 0.8333, 0.8333, 0.0717], ["C", 0.6667, 1.0, 0.0717], ["C", 0.8333, 0.3333, 0.0717], ["C", 0.0, 0.6667, 0.0717], ["C", 0.0, 0.1667, 0.0717], ["Si", 0.1667, 0.5, 0.1149], ["Si", 0.3333, 0.8333, 0.1149], ["Si", 0.1667, 1.0, 0.1149], ["Si", 0.3333, 0.3333, 0.1149], ["Si", 0.5, 0.6667, 0.1149], ["Si", 0.5, 0.1667, 0.1149], ["Si", 0.6667, 0.5, 0.1149], ["Si", 0.8333, 0.8333, 0.1149], ["Si", 0.6667, 1.0, 0.1149], ["Si", 0.8333, 0.3333, 0.1149], ["Si", 0.0, 0.6667, 0.1149], ["Si", 0.0, 0.1667, 0.1149], ["C", 0.1667, 0.6667, 0.1293], ["C", 0.3333, 0.0, 0.1293], ["C", 0.1667, 0.1667, 0.1293], ["C", 0.3333, 0.5, 0.1293], ["C", 0.5, 0.8333, 0.1293], ["C", 0.5, 0.3333, 0.1293], ["C", 0.6667, 0.6667, 0.1293], ["C", 0.8333, 0.0, 0.1293], ["C", 0.6667, 0.1667, 0.1293], ["C", 0.8333, 0.5, 0.1293], ["C", 0.0, 0.8333, 0.1293], ["C", 0.0, 0.3333, 0.1293], ["Si", 0.1667, 0.6667, 0.1724], ["Si", 0.3333, 0.0, 0.1724], ["Si", 0.1667, 0.1667, 0.1724], ["Si", 0.3333, 0.5, 0.1724], ["Si", 0.5, 0.8333, 0.1724], ["Si", 0.5, 0.3333, 0.1724], ["Si", 0.6667, 0.6667, 0.1724], ["Si", 0.8333, 0.0, 0.1724], ["Si", 0.6667, 0.1667, 0.1724], ["Si", 0.8333, 0.5, 0.1724], ["Si", 0.0, 0.8333, 0.1724], ["Si", 0.0, 0.3333, 0.1724], ["C", 1.0, 0.5, 0.1866], ["C", 0.1667, 0.8333, 0.1866], ["C", 0.0, 0.0, 0.1866], ["C", 0.1667, 0.3333, 0.1866], ["C", 0.3333, 0.6667, 0.1866], ["C", 0.3333, 0.1667, 0.1866], ["C", 0.5, 0.5, 0.1866], ["C", 0.6667, 0.8333, 0.1866], ["C", 0.5, 1.0, 0.1866], ["C", 0.6667, 0.3333, 0.1866], ["C", 0.8333, 0.6667, 0.1866], ["C", 0.8333, 0.1667, 0.1866], ["Si", 1.0, 0.5, 0.2298], ["Si", 0.1667, 0.8333, 0.2298], ["Si", 0.0, 0.0, 0.2298], ["Si", 0.1667, 0.3333, 0.2298], ["Si", 0.3333, 0.6667, 0.2298], ["Si", 0.3333, 0.1667, 0.2298], ["Si", 0.5, 0.5, 0.2298], ["Si", 0.6667, 0.8333, 0.2298], ["Si", 0.5, 1.0, 0.2298], ["Si", 0.6667, 0.3333, 0.2298], ["Si", 0.8333, 0.6667, 0.2298], ["Si", 0.8333, 0.1667, 0.2298], ["C", 0.1667, 0.6667, 0.2442], ["C", 0.3333, 0.0, 0.2442], ["C", 0.1667, 0.1667, 0.2442], ["C", 0.3333, 0.5, 0.2442], ["C", 0.5, 0.8333, 0.2442], ["C", 0.5, 0.3333, 0.2442], ["C", 0.6667, 0.6667, 0.2442], ["C", 0.8333, 0.0, 0.2442], ["C", 0.6667, 0.1667, 0.2442], ["C", 0.8333, 0.5, 0.2442], ["C", 0.0, 0.8333, 0.2442], ["C", 0.0, 0.3333, 0.2442], ["H", 0.1667, 0.6667, 0.2687], ["H", 0.3333, 0.0, 0.2687], ["H", 0.1667, 0.1667, 0.2687], ["H", 0.3333, 0.5, 0.2687], ["H", 0.5, 0.8333, 0.2687], ["H", 0.5, 0.3333, 0.2687], ["H", 0.6667, 0.6667, 0.2687], ["H", 0.8333, 0.0, 0.2687], ["H", 0.6667, 0.1667, 0.2687], ["H", 0.8333, 0.5, 0.2687], ["H", 0.0, 0.8333, 0.2687], ["H", 0.0, 0.3333, 0.2687], ["O", 0.0213, 0.9961, 0.9632], ["Sc", 0.9935, 0.3171, 0.9361], ["Sc", 0.8501, 0.843, 0.8632], ["O", 0.5735, 0.5988, 0.8285], ["Sc", 0.2534, 0.6662, 0.8694], ["O", 0.3896, 0.8488, 0.8856], ["O", 0.5404, 0.5036, 0.9609], ["B", 0.0387, 0.914, 0.8079], ["O", 0.6681, 0.8372, 0.6605], ["O", 0.0431, 0.5848, 0.7756], ["O", 0.0024, 0.5192, 0.7241], ["O", 0.8671, 0.3405, 0.7627], ["B", 0.0382, 0.4182, 0.8781], ["O", 0.5856, 0.9156, 0.9253], ["Sc", 0.6135, 0.9736, 0.8831], ["O", 0.6008, 0.4246, 0.7266], ["O", 0.7827, 0.3953, 0.8273], ["B", 0.9476, 0.0556, 0.8987], ["Sc", 0.5572, 0.1025, 0.741], ["O", 0.0039, 0.5049, 0.6644], ["O", 0.0472, 0.3276, 0.854], ["O", 0.3065, 0.0201, 0.9188], ["Sc", 0.4201, 0.2923, 0.753], ["Sc", 0.3529, 0.4901, 0.9297], ["O", 0.9146, 0.3641, 0.8981], ["O", 0.8274, 0.0276, 0.8824], ["Sc", 0.8749, 0.1635, 0.7699], ["B", 0.9828, 0.265, 0.8279], ["O", 0.6597, 0.3035, 0.6631], ["O", 0.2469, 0.5286, 0.7224], ["O", 0.4336, 0.862, 0.7284], ["B", 0.5854, 0.7942, 0.9355], ["O", 0.3432, 0.6749, 0.6631], ["O", 0.9841, 0.9466, 0.8981], ["O", 0.3601, 0.7397, 0.7823], ["O", 0.6189, 0.1589, 0.845], ["Sc", 0.8165, 0.8297, 0.6872], ["O", 0.1832, 0.4828, 0.8968], ["O", 0.9655, 0.7744, 0.7975], ["O", 0.6664, 0.0249, 0.7661], ["O", 0.839, 0.6721, 0.6633], ["B", 0.9621, 0.4762, 0.7547], ["O", 0.6561, 0.8051, 0.9624], ["O", 0.3251, 0.3536, 0.7181], ["O", 0.6514, 0.7872, 0.7185], ["O", 0.8339, 0.2002, 0.8221], ["O", 0.6933, 0.1907, 0.7072], ["B", 0.5369, 0.7002, 0.8384], ["B", 0.3737, 0.2739, 0.879], ["O", 0.2108, 0.7246, 0.8252], ["B", 0.7519, 0.2582, 0.8316], ["O", 0.3827, 0.3147, 0.9087], ["O", 0.8833, 0.6729, 0.8589], ["B", 0.0143, 0.0931, 0.7332], ["Sc", 0.6717, 0.6176, 0.7427], ["Sc", 0.3523, 0.8702, 0.9315], ["O", 0.5858, 0.1594, 0.8974], ["O", 0.1519, 0.8189, 0.7246], ["Sc", 0.162, 0.0796, 0.9305], ["Sc", 0.2323, 0.0059, 0.6938], ["O", 0.3296, 0.1863, 0.9642], ["B", 0.3197, 0.7156, 0.8116], ["B", 0.3438, 0.4819, 0.7294], ["O", 0.5207, 0.6718, 0.9175], ["Sc", 0.2259, 0.6934, 0.7437], ["O", 0.8738, 0.7278, 0.7225], ["B", 0.641, 0.6267, 0.8003], ["B", 0.077, 0.6617, 0.9486], ["O", 0.8441, 0.1828, 0.9625], ["Sc", 0.9921, 0.6601, 0.6916], ["Sc", 0.0661, 0.3816, 0.6953], ["O", 0.1515, 0.3326, 0.6628], ["O", 0.5017, 0.9891, 0.6627], ["Sc", 0.5613, 0.3338, 0.812], ["O", 0.1017, 0.0463, 0.7207], ["O", 0.8179, 0.1956, 0.6624], ["O", 0.7048, 0.5177, 0.9183], ["O", 0.9857, 0.9817, 0.6636], ["O", 0.0777, 0.6734, 0.918], ["O", 0.0135, 0.5257, 0.9628], ["Sc", 0.9757, 0.6109, 0.8222], ["O", 0.3718, 0.3093, 0.7978], ["O", 1.0, 0.9684, 0.8319], ["Sc", 0.561, 0.8155, 0.7574], ["O", 0.4812, 0.0236, 0.9629], ["O", 0.0012, 0.2114, 0.7271], ["O", 0.6673, 0.5249, 0.7877], ["O", 0.8074, 0.6418, 0.964], ["O", 0.0398, 0.1783, 0.9137], ["O", 0.9276, 0.0025, 0.7563], ["Sc", 0.4869, 0.3374, 0.6885], ["Sc", 0.4942, 0.2036, 0.937], ["O", 0.5398, 0.2168, 0.7764], ["O", 0.501, 0.2819, 0.8631], ["O", 0.5128, 0.4958, 0.6626], ["O", 0.1518, 0.8274, 0.6639], ["O", 0.6597, 0.3299, 0.9638], ["O", 0.4539, 0.5598, 0.7495], ["O", 0.3344, 0.6742, 0.9598], ["O", 0.2574, 0.2203, 0.8615], ["O", 0.395, 0.6728, 0.8332], ["O", 0.1815, 0.3583, 0.961], ["B", 0.5664, 0.2027, 0.8705], ["O", 0.0355, 0.5416, 0.8622], ["Sc", 0.1903, 0.1834, 0.8192], ["Sc", 0.0292, 0.8707, 0.7522], ["Sc", 0.8865, 0.5531, 0.895], ["O", 0.154, 0.7945, 0.964], ["O", 0.3984, 0.1377, 0.7212], ["O", 0.0523, 0.2475, 0.8035], ["Sc", 0.5015, 0.8264, 0.6863], ["B", 0.7168, 0.2214, 0.6776], ["O", 0.6748, 0.7469, 0.7841], ["B", 0.6847, 0.5482, 0.9473], ["O", 0.3327, 0.1639, 0.6623], ["O", 0.6325, 0.8161, 0.8539], ["O", 0.1555, 0.0104, 0.7904]]}, "definitions": "The barrier for holes is the channel's valence edge less the insulator's, and that for electrons is the insulator's conduction edge less the channel's. By our own rule, the glass's valence edge passes over one filled level for every 20 anions, which in oxides usually puts it 0.2 to 0.7 eV under the highest, and with nitrogen can put it further. Its conduction edge passes over up to as many empty levels that are spread over fewer than ten atoms.", "run_times": ["r²SCAN and HSE06 on the channel's crystal (8 atoms): 8 s on 16 vCPUs (Intel Xeon).", "melt, quench and vibrations of the glass with PET-MAD, 6 runs (115 atoms): 1,455 to 3,035 s each on 4 vCPUs (AMD EPYC, Intel Xeon).", "r²SCAN relaxation of the glass in the DFT code, 6 runs (115 atoms): 181 to 1,124 s each on 16 vCPUs (AMD EPYC, Intel Xeon).", "levels of the glass in the DFT code, once with HSE06 and twice with dielectric-dependent PBE0, 6 runs (115 atoms): 339 to 747 s each on 16 vCPUs (AMD EPYC, Intel Xeon).", "melt and quench of the insulator on the channel with PET-MAD, 10 runs (285 atoms): 635 to 2,278 s each on 16 vCPUs (AMD EPYC, Intel Xeon).", "r²SCAN relaxation of the stack in the DFT code, 10 runs (381 atoms): 304 to 565 s each on 16 vCPUs (AMD EPYC, Intel Xeon)."]}